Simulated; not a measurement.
{"formula": "CaLa2Ru", "space_group": "C2/m", "property": "Mössbauer parameters", "of": {"nucleus": "99Ru"}, "method": {"name": "r²SCAN", "program": "dft", "known_error": "In our tests its isomer shifts missed 11 measured ones by 0.06 mm/s on average, of a range of 1.9."}, "notes": ["The parameters are for atoms at rest. Velocities are for the γ ray of 89.4 keV. The coupling is eQVzz, for the excited level's tabulated quadrupole moment Q of +231 mb (Stone, IAEA, INDC(NDS)-0833, 2021).", "The isomer shift is against Ru metal, from the density at the nucleus by a straight line that is fitted to the measured shifts of 11 sites. Four of those are complex ions, which we calculated in salts of our own choice. We haven't compared this nucleus's calculated couplings with measured ones."], "values": {"sites": {"Ru": {"isomer_shift_mm_per_s": 0.13, "quadrupole_coupling_mm_per_s": -1.13, "Vzz_1e21_V_per_m2": -14.6, "asymmetry": 0.24, "Vzz_axis": "at 85° to its shortest bond (to La)"}}}, "structure": {"cell": {"a": 12.965, "b": 3.978, "c": 10.011, "beta": 90.2}, "sites": [["Ca", "4i", 0.1462, 0, 0.4295], ["La", "4i", 0.1473, 0, 0.0832], ["La", "4i", 0.4056, 0, 0.2474], ["Ru", "4i", 0.2296, 0, 0.7834]], "relaxed_in": "r²SCAN", "starting_structure": "a calculated one from the Alexandria database"}, "ground_state": {"method": "r²SCAN", "program": "dft", "energy_above_hull_meV_per_atom": 34, "magnetic_order": "none"}, "notes_on_the_results": {"notes": ["By Löwdin's projections, Ru's d orbitals hold 7.54 electrons, and dxy + dx²−y² − (dxz + dyz)/2 − dz² is +0.02, with z along the axis of Vzz. These counts move charge from anions to cations, so they compare only between sites with like neighbours, and to about 0.03 electron. A positive imbalance makes Vzz more positive, but uneven p orbitals, which aren't counted, often outweigh it."]}, "run_times": {"this_property": ["r²SCAN single point with electric field gradients, 2 runs (8 atoms): 23 s (768 k-points) and 37 s (1,536 k-points) on 16 vCPUs (AMD EPYC).", "r²SCAN single point (8 atoms, 400 k-points): 18 s on 16 vCPUs (AMD EPYC).", "Together these used 21 vCPU-minutes."]}}